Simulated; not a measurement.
{"formula": "Cs2ThIBr5", "space_group": "I4mm", "property": "Bader charges", "method": {"name": "r²SCAN+rVV10, with Bader's analysis of the density", "program": "our DFT code", "known_error": "In our tests on over 100 crystals, our DFT code's and VASP's mean charges of an element differed by 0.01 e in the median, and by about 0.3 e at most, in perchlorates, where our DFT code's match a calculation with all the electrons."}, "notes": ["A Bader charge is not an oxidation state: in a salt it's usually smaller, and in an alloy it also counts how the atoms share the space.", "Our own script averages the atoms' charges, and gives any maximum of the density on a bond between two like atoms of a non-metal or metalloid to those atoms.", "The values leave out spin–orbit coupling.", "The remaining notes are on the crystal's structure and ground state.", "The gap of a halide in r²SCAN+rVV10 is typically 25 to 35% too narrow, by our tests.", "With spin–orbit coupling a gap in r²SCAN+rVV10 is usually too narrow, so it needn't be nearer the real one than the gap without."], "values": {"mean_charges_e": {"Cs": 0.86, "Th": 2.4, "I": -0.65, "Br": -0.7}, "mean_basin_volumes_Å3": {"Cs": 40.7, "Th": 21.0, "I": 48.9, "Br": 41.4}}, "structure": {"cell": {"a": 7.937, "c": 11.389}, "sites": [["Cs", "4b", 0, 0.5, 0], ["Th", "2a", 0, 0, 0.2481], ["I", "2a", 0, 0, 0.5178], ["Br", "2a", 0, 0, -0.0007], ["Br", "8c", 0.2518, 0.2518, 0.2543]], "relaxed_in": "r²SCAN+rVV10", "starting_structure": "a calculated one from the Alexandria database"}, "ground_state": {"method": "r²SCAN+rVV10", "program": "our DFT code", "energy_above_hull_meV_per_atom": 8, "magnetic_order": "none"}, "run_times": {"this_property": ["Our DFT code, r²SCAN+rVV10 single point with Bader charges (9 atoms, 5×5×5 k-mesh): 17 s on 4 vCPUs (AMD EPYC)."]}}